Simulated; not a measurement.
{"title": "SF₆ breaking its S–F bond, on bare Si(111), with adatoms and rest atoms (2×2)", "sort": "an etchant's dissociation", "process": "chemical etching, by neutral molecules or atoms in a vacuum, with no ions, light or solvent", "equation": "the surface + SF₆(g) → 2 F (each on 1 Si) + SF₄ (near the surface, with no covalent bond to it), with the surface's Si56–Si71 parted", "notation": "A star marks an atom that is bound to the rest of the solid, a dot a dangling bond, and (g) one molecule or atom in the gas.", "surface": "bare Si(111), with adatoms and rest atoms (2×2).", "molecules": ["SF₆, sulfur hexafluoride"], "series": [{"series": "A molecule breaks one of its bonds on a bare surface (the surface: bare Si(111), with adatoms and rest atoms (2×2))", "what_changes": "the etchant", "here": "SF₆"}, {"series": "A molecule breaks one of its bonds on a bare surface (the etchant: SF₆)", "what_changes": "the surface and its site", "here": "bare Si(111), with adatoms and rest atoms (2×2)"}], "method": {"slab": "The slab was cut from the bulk crystal, with 3 bilayers, adatoms on T4 sites and an H-capped back. The lowest bilayer and its H are held. For this record DFT relaxed all but the 36 held atoms of the slab's 87 (Si₇₅H₁₂), in a periodic cell of 13.31 by 13.31 Å at 120° (1.54 nm²) that is 30 Å high.", "dft": "Plane-wave PAW DFT, with a cutoff of 570 eV (around which the plane waves fade out), a 2×2 mesh of k-points shifted from Γ by 0.5 and 0.5 of a step, Gaussian smearing of 0.01 eV and a dipole correction. Each gas is one molecule in a box, at the same cutoff. Structures were converged on r²SCAN+rVV10's own forces, to 0.03 eV/Å unless a doubt says otherwise, by our optimiser, in which a learned potential only chooses the next point. Each energy is then a single point with a search for lower electronic states, magnetic ones included. The values in HSE06-D3(BJ), rev-vdW-DF2 and RPBE are such single points on r²SCAN+rVV10's structures, and not those methods' own minima or saddles. RPBE has no dispersion term, so can put a state that dispersion binds, as it does a large adsorbed molecule, far too high. The values on a finer k-mesh are single points on the same structures.", "search": "Paths were searched with the potential PET-MAD (PET-MAD-S 1.6, learned from r²SCAN without spin), with D3(BJ) added. From 4 choices of reacting atoms it relaxed 126 poses with the bonds half made, tried to climb from 21 of them to saddles, and drove the bonds from 10 other starts, and found 11 paths, repeats included. The choices were of these sorts: with only F drawn to Si; with F drawn to Si and S to Si. 3 of the lowest paths were then tried in DFT. The record gives one that runs downhill from the gas if there is one, and otherwise the lowest, preferring those without side reactions. Each saddle has a negative curvature in DFT, and was followed down on both sides. A lower path, or another reaction altogether, may exist. Any barrier between the gas and the path's start wasn't searched for in DFT. Beside those counts, a second search from 30 new starts, with another learned potential, offered DFT no further path. The lowest product was sought from poses of the whole gas, and then by 579 relaxations in another learned potential, with the fragments set down at random sites or as in like cases' products. DFT relaxed 3 of the forms that those searches gave, and 1 more, built by rule from this or like cases' products. The times that are listed leave out those searches' runs on the potentials.", "zero_point_terms": "They are harmonic, from the vibrations of 18 atoms at and around the reacting bonds, with all the others held.", "warnings": "The optimiser's points go through the program's interface for dynamics, which can warn of a trajectory's energy whenever the search jumps to an unrelated structure. A real change of electronic state at a given structure shows against its single point, and is then listed as a doubt."}, "known_errors": ["This sort of step hasn't been checked against measurements. Where 17 saddles from the same search were set against experiments, mostly for small molecules on silicon and metals, r²SCAN+rVV10's energy from the gas was off by 0.38 eV on average (70% of their mean size), and too low in 16.", "In a random 44 steps with a whole barrier, a harder search from another seed moved that by a mean 0.04 eV (3%), and lowered no highest saddle by over 0.05 eV, but in two it found only a barrier 0.3 or 0.5 eV (5 or 48%) higher. Of eight with a partial or stray path, it lowered one by 1.05 eV (75% of those barriers' mean). Of 11 with no barrier, it gave a saddle in one. ", "Energies are electronic ones, extrapolated to no smearing, with no zero-point, thermal or entropy terms and no spin–orbit coupling. They hold for this slab and coverage, and the slab's size wasn't varied for this case.", "The usual search tries only some starts, at nearby pairs of sites, so for a dissociation it can miss a much easier route, such as an attack from another side or by a farther atom."], "doubts": ["Some of these results are doubtful; see the notes after them."], "reacting_bonds": {"mechanism_searched": "One S–F bond parts. The halves were drawn towards open atoms of the surface, but are free to end anywhere, or to part further.", "site_and_mechanism": "with F drawn to Si and S to Si", "bonds_to_break": ["F89–S88"], "pairs_that_the_search_drew_together": ["Si73–F89", "Si62–S88"]}, "outcome": "One saddle was found on the path. The lowest product found with no other bond of the gas parted is F (on 1 Si) + SF₅ (on 1 Si).", "values": [{"quantity": "barrier", "definition": "The energy of the saddle less that of the path's start.", "eV": {"r²SCAN+rVV10": 0.64, "HSE06-D3(BJ)": 0.97, "rev-vdW-DF2": 0.18, "RPBE": 0.21, "r²SCAN+rVV10 on a finer k-mesh": 0.64}, "agreement": "The slab's 3 methods with dispersion span 0.79 eV, or 123% of r²SCAN+rVV10's value.", "zero_point_term_to_add_eV": {"r²SCAN+rVV10": -0.12}}, {"quantity": "saddle's energy from the gas", "definition": "The energy of the saddle less that of the reactants apart. It's negative where the saddle lies below the gas's level.", "eV": {"r²SCAN+rVV10": 0.37, "HSE06-D3(BJ)": 0.7, "rev-vdW-DF2": -0.06, "RPBE": 0.34, "r²SCAN+rVV10 on a finer k-mesh": 0.37}, "agreement": "The slab's 3 methods with dispersion disagree on the sign, and span 0.76 eV, or 205% of r²SCAN+rVV10's value. RPBE, without dispersion, has the same sign as r²SCAN+rVV10.", "zero_point_term_to_add_eV": {"r²SCAN+rVV10": -0.11}}, {"quantity": "reverse barrier", "definition": "The energy of the saddle less that of the path's end.", "eV": {"r²SCAN+rVV10": 4.68, "HSE06-D3(BJ)": 4.95, "rev-vdW-DF2": 4.41, "RPBE": 4.44, "r²SCAN+rVV10 on a finer k-mesh": 4.68}, "agreement": "The slab's 3 methods with dispersion span 0.54 eV, or 12% of r²SCAN+rVV10's value.", "zero_point_term_to_add_eV": {"r²SCAN+rVV10": -0.02}}, {"quantity": "largest rise", "definition": "Each method's own largest rise from one state to a later one, between the reactants and the products, among the states that it calculated. In r²SCAN+rVV10 it's from the path's start to the saddle.", "eV": {"r²SCAN+rVV10": 0.64, "HSE06-D3(BJ)": 0.97, "rev-vdW-DF2": 0.18, "RPBE": 0.34, "r²SCAN+rVV10 on a finer k-mesh": 0.64}, "agreement": "The slab's 3 methods with dispersion span 0.79 eV, or 123% of r²SCAN+rVV10's value.", "zero_point_term_to_add_eV": {"r²SCAN+rVV10": -0.12}}, {"quantity": "adsorption energy", "definition": "The energy of the path's start less that of the reactants apart. It's negative where the gas binds, before it reacts. Only places near the reacting sites were searched.", "eV": {"r²SCAN+rVV10": -0.27, "HSE06-D3(BJ)": -0.27, "rev-vdW-DF2": -0.24, "RPBE": 0.13, "r²SCAN+rVV10 on a finer k-mesh": -0.27}, "agreement": "The slab's 3 methods with dispersion agree on the sign, and span 0.03 eV, or 11% of r²SCAN+rVV10's value. RPBE, without dispersion, has the opposite sign to r²SCAN+rVV10.", "zero_point_term_to_add_eV": {"r²SCAN+rVV10": 0.01}}, {"quantity": "reaction energy", "definition": "The energy of the path's end less that of the reactants apart. It's negative where the step releases energy. The product is the minimum in which this path ends, and may not be the lowest.", "eV": {"r²SCAN+rVV10": -4.31, "HSE06-D3(BJ)": -4.25, "rev-vdW-DF2": -4.48, "RPBE": -4.1, "r²SCAN+rVV10 on a finer k-mesh": -4.31}, "agreement": "The slab's 3 methods with dispersion agree on the sign, and span 0.23 eV, or 5% of r²SCAN+rVV10's value. RPBE, without dispersion, has the same sign as r²SCAN+rVV10.", "zero_point_term_to_add_eV": {"r²SCAN+rVV10": -0.09}}, {"quantity": "reaction energy to the lowest product found, with no further reaction", "definition": "The energy of the same bond's splitting, to the lowest product of a separate search over sites and conformers, which a learned potential proposed and DFT relaxed. No path to that product was calculated. This case's series take this value. In it S88 is bonded to F94, F92, F90, F93, F91 and Si62; F89 is bonded to Si73. The path's own product is lower, but has reacted further.", "eV": {"r²SCAN+rVV10": -3.7, "HSE06-D3(BJ)": -3.67, "rev-vdW-DF2": -3.69, "RPBE": -3.01, "r²SCAN+rVV10 on a finer k-mesh": -3.7}, "agreement": "The slab's 3 methods with dispersion agree on the sign, and span 0.03 eV, or 1% of r²SCAN+rVV10's value. RPBE, without dispersion, has the same sign as r²SCAN+rVV10."}], "rate_constants": {"about": "log₁₀ of rates in s⁻¹ over one saddle at one site, by harmonic transition-state theory. Each takes its method's energies, and r²SCAN+rVV10's quantum vibrations of the atoms that the zero-point terms cover, with those under 50 cm⁻¹ raised to that. The spread is that of the methods with dispersion. It isn't the whole error, since tunnelling, other paths, anharmonic motion and the other atoms' entropy are left out. None is given where a barrier is too low for the theory, or from a molecule that the method binds by under 3kT. They haven't been checked against measurements, and aren't rates of growth or etching.", "tables": [{"of": "From the gas over the saddle. It's for a free site and an ideal gas at 1 Torr, and holds while adsorbed molecules mostly desorb again. None is given where they would mostly fill the site.", "rates": [{"celsius": 25, "log10_per_second": {"r²SCAN+rVV10": -2.6, "HSE06-D3(BJ)": -8.1, "rev-vdW-DF2": null, "RPBE": -1.9}}, {"celsius": 250, "log10_per_second": {"r²SCAN+rVV10": 0.1, "HSE06-D3(BJ)": -3.0, "rev-vdW-DF2": 4.3, "RPBE": 0.5}, "spread_in_decades": 7.3}, {"celsius": 600, "log10_per_second": {"r²SCAN+rVV10": 1.8, "HSE06-D3(BJ)": 0.0, "rev-vdW-DF2": 4.4, "RPBE": 2.1}, "spread_in_decades": 4.4}]}, {"of": "From the path's start over the saddle. The molecule can desorb instead, so this doesn't rank gases by how readily they react.", "rates": [{"celsius": 25, "log10_per_second": {"r²SCAN+rVV10": 3.8, "HSE06-D3(BJ)": -1.8, "rev-vdW-DF2": 11.6, "RPBE": null}, "spread_in_decades": 13.4}, {"celsius": 250, "log10_per_second": {"r²SCAN+rVV10": 8.0, "HSE06-D3(BJ)": 4.8, "rev-vdW-DF2": null, "RPBE": null}}, {"celsius": 600, "log10_per_second": {"r²SCAN+rVV10": 10.3, "HSE06-D3(BJ)": 8.4, "rev-vdW-DF2": null, "RPBE": null}}]}, {"of": "Backwards from the path's end over the saddle.", "rates": [{"celsius": 25, "log10_per_second": {"r²SCAN+rVV10": -67.0, "HSE06-D3(BJ)": -71.5, "rev-vdW-DF2": -62.4, "RPBE": -62.8}, "spread_in_decades": 9.1}, {"celsius": 250, "log10_per_second": {"r²SCAN+rVV10": -33.1, "HSE06-D3(BJ)": -35.7, "rev-vdW-DF2": -30.5, "RPBE": -30.7}, "spread_in_decades": 5.2}, {"celsius": 600, "log10_per_second": {"r²SCAN+rVV10": -15.1, "HSE06-D3(BJ)": -16.6, "rev-vdW-DF2": -13.5, "RPBE": -13.6}, "spread_in_decades": 3.1}]}]}, "notes": ["HSE06-D3(BJ)'s values are less sure, since the program warned of the saddle (dispersion reference change)."], "states": {"about": "All of these are r²SCAN+rVV10's, unless a key names another method. An atom's number is its place in the cell, and a bonded neighbour is any atom within about 1.3 times the sum of the covalent radii, which at a saddle can be a mere contact. Energies count from the surface before the step, with any arriving gas far away. An imaginary wavenumber is from DFT's curvature along a direction that the optimiser's model gave, so its size is a lower limit. Bader's charges are left out where their basins were doubtful, and on a slab with covalent bonds between like atoms, where their signs can mislead. Löwdin's are on another scale, and are too positive by the electrons that their orbitals miss, as their mean shows. A slab's gap and edges are those of the whole thin slab at its k-points, surface states and underside included, so they aren't the material's own. Those points omit Γ, so they can overstate even the slab's gap, and serve only to compare states. Where a molecule has no bound empty level, its LUMO is a state of its box. The dipole is the whole cell's, and is positive where its positive end is on top.", "in_order": [{"state": "the surface before the step", "is": "a minimum", "bonded_neighbours_Å": {"Si62": "Si59 2.35, Si51 2.35, Si50 2.35", "Si73": "Si49 2.40, Si64 2.47, Si61 2.47, Si65 2.47"}, "loewdin_charges_e": {"Si62": -0.18, "Si73": 0.15, "mean of all atoms": 0.04}, "gap_eV": {"r²SCAN+rVV10": 0.81, "HSE06-D3(BJ)": 1.13}, "band_edges_from_the_vacuum_eV": {"r²SCAN+rVV10": {"highest_filled": -5.11, "lowest_empty": -4.31}, "HSE06-D3(BJ)": {"highest_filled": -5.25, "lowest_empty": -4.11}}, "dipole_e_Å": -0.2}, {"state": "the arriving gas", "is": "a molecule of SF₆", "lengths_Å": {"F89–S88": 1.57}, "bonded_neighbours_Å": {"S88": "F90 1.57, F94 1.57, F92 1.57, F93 1.57, F89 1.57, F91 1.57", "F89": "S88 1.57"}, "loewdin_charges_e": {"S88": 2.79, "F89": -0.37, "mean of all atoms": 0.08}, "homo_lumo_gap_eV": {"r²SCAN+rVV10": 8.23, "HSE06-D3(BJ)": 10.01}}, {"state": "the path's start", "is": "a minimum", "energy_eV": -0.27, "lengths_Å": {"F89–S88": 1.58, "Si73–F89": 4.22, "Si62–S88": 5.17}, "bonded_neighbours_Å": {"Si62": "Si50 2.35, Si51 2.35, Si59 2.35", "Si73": "Si49 2.40, Si61 2.47, Si64 2.47, Si65 2.47", "S88": "F91 1.57, F94 1.57, F90 1.57, F93 1.57, F89 1.58, F92 1.58", "F89": "S88 1.58"}, "loewdin_charges_e": {"Si62": -0.18, "Si73": 0.15, "S88": 2.78, "F89": -0.36, "mean of all atoms": 0.05}, "gap_eV": {"r²SCAN+rVV10": 0.8, "HSE06-D3(BJ)": 1.13}, "dipole_e_Å": -0.15}, {"state": "the saddle", "is": "a saddle", "energy_eV": 0.37, "lengths_Å": {"F89–S88": 1.84, "Si73–F89": 4.15, "Si62–S88": 4.11}, "imaginary_wavenumber_per_cm": 396, "bonded_neighbours_Å": {"Si62": "F89 2.29, Si59 2.33, Si51 2.33, Si50 2.33", "Si73": "Si49 2.41, Si61 2.45, Si65 2.47, Si64 2.48", "S88": "F94 1.57, F91 1.62, F93 1.63, F90 1.63, F92 1.65, F89 1.84", "F89": "S88 1.84, Si62 2.29"}, "loewdin_charges_e": {"Si62": 0.06, "Si73": 0.19, "S88": 2.44, "F89": -0.42, "mean of all atoms": 0.05}, "gap_eV": {"r²SCAN+rVV10": 0.52, "HSE06-D3(BJ)": 0.77}, "dipole_e_Å": -0.63}, {"state": "the path's end", "is": "a minimum", "energy_eV": -4.31, "lengths_Å": {"F89–S88": 2.85, "Si73–F89": 4.53, "Si62–S88": 4.1}, "bonded_neighbours_Å": {"Si62": "F89 1.62, Si50 2.34, Si51 2.34, Si59 2.34", "Si73": "Si49 2.41, Si61 2.45, Si64 2.45, Si65 2.46", "S88": "F94 1.56, F91 1.56, F90 1.67, F93 1.69", "F89": "Si62 1.62"}, "loewdin_charges_e": {"Si62": 0.69, "Si73": 0.2, "S88": 1.92, "F89": -0.48, "mean of all atoms": 0.05}, "gap_eV": {"r²SCAN+rVV10": 0.7, "HSE06-D3(BJ)": 1.02}, "dipole_e_Å": -0.51, "other_bonds_since_the_reactants": "Si62–F89 and Si71–F92 formed, and Si56–Si71 and S88–F92 parted"}]}, "structures": {"about": "Positions in Å of the reacting groups and the atoms that hold them, with the vacuum along +z. The minima and saddles are r²SCAN+rVV10's. The slab is periodic in its plane, so two bonded atoms may be printed a cell apart.", "the path's start": "Si49 4.44 -3.84 13.33; Si50 4.30 0.00 13.92; Si51 1.18 1.80 13.92; Si59 1.18 -1.80 13.92; Si61 2.33 -3.84 14.44; Si62 2.22 0.00 15.03; Si64 5.50 -5.67 14.45; Si65 5.50 -2.01 14.45; Si71 -1.16 -1.83 14.44; Si73 4.44 -3.84 15.73; S88 0.28 -3.41 18.38; F89 0.91 -2.30 17.47; F90 -1.10 -2.65 18.35; F91 0.70 -2.60 19.66; F92 -0.15 -4.23 17.10; F93 1.65 -4.18 18.41; F94 -0.36 -4.53 19.29", "the saddle": "Si49 4.44 -3.84 13.34; Si50 4.36 0.00 13.91; Si51 1.15 1.85 13.91; Si59 1.15 -1.85 13.88; Si61 2.33 -3.85 14.46; Si62 2.21 -0.01 14.83; Si64 5.49 -5.67 14.46; Si65 5.50 -2.03 14.46; Si71 -1.18 -1.83 14.46; Si73 4.42 -3.84 15.75; S88 1.11 -1.91 18.30; F89 1.68 -0.93 16.86; F90 -0.32 -1.11 18.28; F91 1.73 -0.82 19.32; F92 0.48 -3.04 17.27; F93 2.53 -2.73 18.30; F94 0.61 -2.77 19.52", "the path's end": "Si49 4.44 -3.81 13.33; Si50 4.43 0.04 13.86; Si51 1.08 1.95 13.83; Si59 1.09 -1.90 13.90; Si61 2.35 -3.85 14.46; Si62 2.20 0.04 14.58; Si64 5.48 -5.63 14.47; Si65 5.51 -2.01 14.46; Si71 -1.08 -2.09 14.94; Si73 4.44 -3.81 15.74; S88 0.89 -1.41 18.18; F89 2.24 0.13 16.20; F90 -0.22 -0.42 18.93; F91 1.99 -0.78 19.08; F92 -0.66 -2.87 16.32; F93 2.08 -2.48 17.62; F94 0.39 -2.57 19.10"}, "notes_on_the_results": {"doubts": ["The (2×2) pattern is a model of the real face's larger 7×7 reconstruction.", "By the path's end, Si56–Si71 and S88–F92 parted too. The search didn't ask for that, and the energies include it."]}, "run_times": ["search for the step's paths with the learned potential PET-MAD and D3(BJ) (94 atoms): 2,020 s on 16 vCPUs (Intel Xeon).", "starts for a second search with the learned potential PET-MAD and D3(BJ) (94 atoms): 405 s on 8 vCPUs (AMD EPYC).", "searches for saddles and their ends with a learned potential, and not DFT (94 atoms): 145 s on one shared H100.", "r²SCAN+rVV10 relaxation, with the learned potential PET-MAD choosing the steps, 9 runs (87 to 94 atoms): 114 to 1,558 s each on 16 vCPUs (AMD EPYC 9755, Intel Xeon).", "r²SCAN+rVV10 single point, with a search for lower electronic states, 14 runs (87 to 94 atoms): 180 to 921 s each on 16 vCPUs (AMD EPYC, AMD EPYC 9755, Intel Xeon, Intel Xeon 6975P-C).", "r²SCAN+rVV10 relaxation of a molecule in the DFT code, with the learned potential PET-MAD choosing the steps (7 atoms): 19 s on 8 vCPUs (AMD EPYC).", "r²SCAN+rVV10 single point of a molecule in the DFT code, with a search for lower electronic states, 2 runs (7 atoms): 17 to 28 s each on 8 vCPUs (AMD EPYC).", "r²SCAN+rVV10 search for saddles and their ends in the DFT code, with the learned potential PET-MAD choosing the steps (94 atoms): 3,431 s on 16 vCPUs (Intel Xeon).", "rev-vdW-DF2 single point, with a search for lower electronic states, 2 runs (87 to 94 atoms): 147 to 196 s each on 16 vCPUs (Intel Xeon, Intel Xeon 6975P-C).", "RPBE single point, with a search for lower electronic states, 2 runs (87 to 94 atoms): 114 to 128 s each on 16 vCPUs (AMD EPYC, Intel Xeon 6975P-C).", "HSE06-D3(BJ) single point, with a search for lower electronic states (94 atoms): 31 s on one H100.", "rev-vdW-DF2 single point of a molecule in the DFT code, with a search for lower electronic states (7 atoms): 13 s on 8 vCPUs (AMD EPYC).", "RPBE single point of a molecule in the DFT code, with a search for lower electronic states (7 atoms): 8 s on 8 vCPUs (AMD EPYC).", "HSE06-D3(BJ) single point of a molecule in the DFT code, with a search for lower electronic states (7 atoms): 31 s on 8 vCPUs (AMD EPYC).", "HSE06-D3(BJ) single point, with a search for lower electronic states (87 atoms): 997 s on 16 vCPUs (Intel Xeon).", "rev-vdW-DF2 single points on 3 structures in the DFT code, with a search for lower electronic states (94 atoms): 346 s on 16 vCPUs (AMD EPYC).", "RPBE single points on 3 structures in the DFT code, with a search for lower electronic states (94 atoms): 268 s on 16 vCPUs (AMD EPYC).", "HSE06-D3(BJ) single points on 3 structures in the DFT code, with a search for lower electronic states (94 atoms): 2,398 s on 16 vCPUs (Intel Xeon).", "r²SCAN+rVV10 single points on 3 structures in the DFT code, with a search for lower electronic states (94 atoms): 1,886 s on 16 vCPUs (Intel Xeon).", "r²SCAN+rVV10 force constants by finite differences in the DFT code, 4 runs (87 to 94 atoms): 1,114 to 3,155 s each on 16 vCPUs (AMD EPYC 9755, Intel Xeon 6975P-C).", "r²SCAN+rVV10 force constants by finite differences in the DFT code (7 atoms): 94 s on 8 vCPUs (AMD EPYC)."]}